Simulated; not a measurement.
{"formula": "BaCoCr2O8", "space_group": "C2/m", "property": "band gap", "method": {"name": "HSE06, without phonons or spin–orbit coupling", "program": "dft", "known_error": "In our tests on 44 magnetic insulators of 3d metals, HSE06 missed the measured gap, mostly an edge of absorption, by 0.7 eV on average, and was usually too wide."}, "notes": ["The least direct gap is taken within one spin.", "Excitations within a partly filled d shell can absorb light far below this gap.", "Coordinates of k are in the reciprocal axes of the conventional cell.", "The remaining notes are on the crystal's structure and ground state.", "r²SCAN+U can choose the wrong magnetic order, or give one to a crystal that really has none.", "With a U, an order of the d orbitals can distort a crystal far more than it really does."], "caution": "The crystal's structure or ground state is in some doubt; see the notes after the results.", "structure": {"cell": {"a": 9.372, "b": 5.47, "c": 7.195, "beta": 90.48}, "sites": [["Ba", "2a", 0, 0, 0], ["Co", "2c", 0, 0, 0.5], ["Cr", "4i", 0.3352, 0, 0.2502], ["O", "4i", 0.1702, 0, 0.324], ["O", "4i", 0.3311, 0, 0.0237], ["O", "8j", 0.0802, 0.2526, 0.6807]], "relaxed_in": "r²SCAN+U (U = 2.3 eV on Co and 1 eV on Cr)", "starting_structure": "a calculated one from the Alexandria database"}, "values": {"band_gap_eV": 2.55, "gap_type": "indirect", "valence_top_at": "zone-boundary point k = (1, 0, −0.5)", "conduction_bottom_at": "Γ", "least_direct_gap_eV": 2.9, "least_direct_gap_at": "Γ", "sizes_of_the_largest_moments_within_atomic_spheres_μB": {"Co": 2.61}}, "ground_state": {"method": "r²SCAN+U", "program": "dft", "energy_above_hull_meV_per_atom": 13, "band_gap_eV": 1.78, "magnetic_order": "ferromagnetic", "kind_of_order_is_decided_in_this_method": false}, "notes_on_the_results": {"notes": ["Both edges belong to the minority spin.", "The remaining notes are on the crystal's structure and ground state.", "The crystal's structure is within 0.1 Å of space group P-3m1.", "The crystal's relaxation began in space group P-3m1 with 12 atoms in the primitive cell, and didn't keep that symmetry.", "The magnetic order is undecided, since the lowest states are too close to rank with confidence.", "The gap depends on the order: in r²SCAN+U and on the same k-points, another state, with opposed spins and no net moment, has a gap that is 0.08 eV wider."]}, "run_times": {"this_property": ["HSE06 single point with band energies (12 atoms, 36 k-points, bands at 4 k-points, spin-polarised): 48 s on 16 vCPUs (AMD EPYC)."]}}